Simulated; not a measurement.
{"step": "SiH3CH3* → CH3* + SiH3*", "face": "CoSi₂(111)", "about": "Part of a network of reactions for the thermal atomic layer deposition of CoSi2 on itself. The slab was cut from the crystal at rev-vdW-DF2's lattice (a = 5.349 Å), and is 10.7 Å thick, with its lowest 50% of atoms held and Si outermost. In rev-vdW-DF2 it had the lowest surface energy of 18 endings of 9 low-index faces that aren't polar, each in its smallest cell, at chemical potentials midway between those of the film's equilibria with its two neighbouring solids. In rev-vdW-DF2's tests of this slab with Cl, CO and an adatom, a finer k-mesh than the energies' moved an energy of adsorption by up to 0.02 eV (1.6%), a wider cell (where the site was the same) by 0.01 eV (1.2%), and more held layers by 0.09 eV (7.5%), where the percentages are of those energies' mean size.", "method": "Plane-wave PAW DFT in our DFT code. rev-vdW-DF2 made the structures and vibrations, from starts that learned potentials proposed, and r²SCAN+rVV10, optB88-vdW and RPBE are single points on those structures. optB88-vdW is close kin to rev-vdW-DF2, so their agreement shows little, and RPBE has no dispersion, so it binds large fragments too weakly. A star marks what is adsorbed. Each fragment is alone in its cell on a clean face, where a film that grows is crowded and rough. Energies are electronic, with no zero-point energy unless they say so. The slab is Co36Si72, with its lowest 54 atoms held, in a cell of 1.12 nm² by 30 Å, with a dipole correction. Its k-mesh is 2×2 shifted for structures and 3×3 shifted for energies, which are extrapolated from a Gaussian smearing of 0.2 eV. Each energy had a search for lower electronic states. rev-vdW-DF2's also tested for a magnet, and the other methods have spin only where it found one. Wavenumbers are with the slab held still, so by the reduced mass the stretch of a bond to one of its atoms is too low, by up to about half where that atom is much the lighter. Reactants and products are each at their lowest found, and apart, from runs that aren't among those timed here. For a metal complex that any cycle doses, a whole silane, H2, O2, O3 and N2O, that is only among the forms in which it lands from the gas. Free molecules and solids were relaxed in rev-vdW-DF2 too, in cells and meshes of their own, and each method has one cutoff for them and the slab. Atoms count as bonded within 1.22 times the sum of their covalent radii plus 0.1 Å, and hollows of different stacking aren't told apart.", "search": "The learned potential PET-MAD began 18 scans and 40 guesses with the bonds half made, and refined the lowest, which it also tried at 24 other places. Another learned potential climbed from 32 copies of the lowest tops. DFT tried 2 of the lowest paths, and a lower one may exist. Moves between sites and conformers are taken to be faster than the step. One calculator jumped between all these structures, which is the likely cause of any warning on its trajectory's energy.", "known_errors": ["Against 15 barriers of small molecules on Ru, Rh, Ir and NiAl, derived from measurements (three are those of functionals that match molecular beams, one of them RPBE), the mean absolute error was 0.41 eV (46% of the mean size) in rev-vdW-DF2, 0.50 (55%) in r²SCAN+rVV10, 0.35 (39%) in optB88-vdW and 0.16 (18%) in RPBE. On average rev-vdW-DF2 put the 7 from the gas 0.56 eV (77%) too low, the 5 splittings on the surface 0.29 eV (31%) too low and the 3 recombinations 0.28 eV (22%) too high. In rev-vdW-DF2, 29 differences between them of over 0.2 eV (0.87 on average) were 58% off, and 86% had the right sign. So rev-vdW-DF2 missed our pass mark (0.2 eV and 25%, with differences under 50% off and 85% right in sign). RPBE met it. Trends between faces are barely tested. No measured case had a halogen, a precursor or a large ligand, or was on Mo or a silicide.", "A random 162 steps were searched again on PET-MAD alone, about three times as hard and from another seed. In rev-vdW-DF2 its top was over 0.1 eV lower (about 14% of a typical barrier) in 24, and that much higher in 11. Only 10 of the lower ones were converged saddles that lead to the products, and those were at most 0.5 eV lower.", "As a test of the program alone, VASP made r²SCAN+rVV10 single points on the same structures for 1099 steps of smaller fragments without spin. Its barriers differed from our DFT code's by a mean 0.004 eV (0.6% of their mean size), and by at most 0.03."], "outcome": "The top is a saddle that was converged on DFT's forces, with a negative curvature along its mode. DFT relaxations from its two sides gave the structures before and after it. Those could stop at 0.05 eV/Å, so either may be a shelf and no true minimum.", "top_above_the_reactants_eV": {"rev-vdW-DF2": 1.71, "r²SCAN+rVV10": 1.65, "optB88-vdW": 1.8, "RPBE": 1.96, "range": "0.31 eV, 17% of their mean size (0.15 eV without RPBE)"}, "top_above_the_free_molecule_eV": {"rev-vdW-DF2": 1.43, "r²SCAN+rVV10": 1.37, "optB88-vdW": 1.46, "RPBE": 2.1, "range": "0.73 eV, 46% of their mean size (0.09 eV without RPBE)", "signs": "agree"}, "reaction_energy_eV": {"rev-vdW-DF2": -0.74, "r²SCAN+rVV10": -0.99, "optB88-vdW": -0.61, "RPBE": -0.44, "range": "0.55 eV, 79% of their mean size (0.38 eV without RPBE)", "signs": "agree"}, "rates": {"about": "By transition-state theory, at kT/h over the highest in free energy of the top and the two sides, with no tunnelling, diffusion or count of equivalent paths. Where two fragments meet, a constant is per site, and is to be multiplied by both coverages. The adsorbate's atoms vibrate harmonically on a rigid slab, with imaginary modes and those under 50 cm⁻¹ raised to that, which understates the entropy of what is loosely bound.", "°C": [200, 300, 400], "forward": {"rev-vdW-DF2_zero_point_change_to_the_top_eV": -0.06, "rev-vdW-DF2_prefactor_over_the_top_at_300_°C_per_s": "2.5e+11", "log10_rate_constant_per_s": {"rev-vdW-DF2": [-6.2, -3.1, -0.9], "r²SCAN+rVV10": [-5.6, -2.6, -0.5], "optB88-vdW": [-7.2, -3.9, -1.6], "RPBE": [-8.9, -5.4, -2.8], "range": [3.3, 2.8, 2.3], "range_without_RPBE": [1.6, 1.3, 1.1]}}, "backward": {"rev-vdW-DF2_zero_point_change_to_the_top_eV": -0.04, "rev-vdW-DF2_prefactor_over_the_top_at_300_°C_per_s": "9.8e+12", "log10_rate_constant_per_s": {"rev-vdW-DF2": [-12.7, -8.1, -5.0], "r²SCAN+rVV10": [-14.8, -9.9, -6.5], "optB88-vdW": [-12.4, -7.9, -4.8], "RPBE": [-12.3, -7.8, -4.7], "range": [2.5, 2.1, 1.8], "range_without_RPBE": [2.4, 2.0, 1.7]}}, "from_the_gas": {"about": "Of an ideal gas that is trapped at every collision, and then either leaves or takes this step, on 15 sites a nm².", "collisions_per_site_and_s_at_10_Pa": [12000.0, 11000.0, 10000.0], "log10_chance_per_collision": {"rev-vdW-DF2": [-18.4, -15.6, -13.7], "r²SCAN+rVV10": [-17.8, -15.2, -13.3], "optB88-vdW": [-18.7, -15.9, -13.9], "RPBE": [-25.6, -21.5, -18.7], "range": [7.8, 6.3, 5.4], "range_without_RPBE": [0.9, 0.7, 0.6]}}}, "in_rev-vdW-DF2": {"apart": {"SiH3CH3*": "no bond to the slab", "CH3*": "C to 1 Si", "SiH3*": "Si to 1 Co and 3 Si"}, "along_the_path": {"before": {"eV_against_the_top_on_the_structures_mesh": -1.7, "parting_C1–Si5_Å": 1.88, "bonded": "no bond to the slab"}, "top": {"eV_against_the_top_on_the_structures_mesh": 0.0, "parting_C1–Si5_Å": 2.39, "bonded": "C to 1 Si"}, "after": {"eV_against_the_top_on_the_structures_mesh": -2.03, "parting_C1–Si5_Å": 4.14, "bonded": "C to 1 Si; Si to 1 Si"}}, "at_the_top": {"bonds_to_the_slab_Å": {"C1–Si(s)": [2.03]}, "own_bonds_Å": {"C1–H2": 1.1, "C1–H3": 1.11, "C1–H4": 1.1, "C1–Si5": 2.39, "Si5–H6": 1.49, "Si5–H7": 1.49, "Si5–H8": 1.49}, "bader_charge_e": -0.12, "bader_charges_e": {"C1": -0.67, "H2": 0.05, "H3": 0.04, "H4": 0.06, "Si5": 2.31, "H6": -0.63, "H7": -0.63, "H8": -0.65}, "work_function_eV": {"clean": 5.15, "with_it": 4.32}, "largest_move_of_a_slab_atom_Å": 0.09, "wavenumbers_cm-1": "354i 48 80 125 155 213 291 310 405 503 735 800 842 892 931 949 1247 1374 2141 2163 2195 2830 3000 3043", "structure_Å": "C1 0.00 0.00 1.95; H2 -1.03 -0.38 1.96; H3 0.20 1.07 1.75; H4 0.62 -0.41 2.75; Si5 -1.48 1.61 2.92; H6 -2.92 1.47 2.56; H7 -0.92 2.98 2.99; H8 -1.22 0.92 4.22; Si(s) 0.43 -0.46 0.02"}}, "notes": ["SiH3CH3* is taken as it lands from the gas, with no full bond from its Si to the slab. A form with one may be much lower, and may be the one in which it lands on another face.", "In RPBE the reactant lies above the free molecule at this structure, so that method's rates here mean little."], "run_times": ["a search for a fragment's poses with the learned potential PET-MAD (116 atoms): 363 s on 16 vCPUs (AMD EPYC).", "a search for a step's saddles with the learned potential PET-MAD (116 atoms): 3,020 s on 16 vCPUs (AMD EPYC).", "rev-vdW-DF2 search for a saddle and its ends in our DFT code, with the learned potential PET-MAD choosing the steps (116 atoms): 1,483 s on 16 vCPUs (AMD EPYC).", "rev-vdW-DF2 relaxation of a slab in our DFT code (108 atoms): 32 s on 16 vCPUs (AMD EPYC).", "rev-vdW-DF2 single point on a slab in our DFT code, with a search for lower electronic states, 3 runs (108 to 116 atoms): 27 to 418 s each on 16 vCPUs (AMD EPYC).", "r²SCAN+rVV10 single point on a slab in our DFT code, with a search for lower electronic states, 2 runs (108 to 116 atoms): 159 to 294 s each on 16 vCPUs (AMD EPYC).", "optB88-vdW single point on a slab in our DFT code, with a search for lower electronic states, 2 runs (108 to 116 atoms): 43 to 91 s each on 16 vCPUs (AMD EPYC).", "RPBE single point on a slab in our DFT code, with a search for lower electronic states, 2 runs (108 to 116 atoms): 38 to 74 s each on 16 vCPUs (AMD EPYC).", "searches for saddles and their ends with a learned potential, and not DFT (116 atoms): 8 s on one shared H100.", "rev-vdW-DF2 force constants of an adsorbate by finite differences in our DFT code, 2 runs (116 atoms): 571 to 795 s each on 16 vCPUs (AMD EPYC)."]}